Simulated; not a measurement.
{"formula": "HfTiN", "space_group": "Pmn2_1", "property": "electric field gradients and quadrupole couplings", "method": {"name": "r²SCAN", "program": "dft", "known_error": "In our tests on 74 crystals, 83 quadrupole couplings of various elements lay typically 10% from the measured ones, and within 25% four times in five, though small ones can be far off."}, "notes": ["The gradients are for atoms at rest. Vzz is the tensor's principal value of largest size. A coupling is the size of eQVzz/h, for the isotope's tabulated quadrupole moment Q (Stone, IAEA, INDC(NDS)-0833, 2021).", "Spin–orbit coupling is left out, which can move the gradients at and beside Hf. In our tests it moved some heavy elements' by next to nothing, and Bi's in Bi₂Se₃ by over half."], "caution": "Some of these results are doubtful; see the notes after them.", "structure": {"cell": {"a": 3.136, "b": 5.213, "c": 5.074}, "sites": [["Hf", "2a", 0, 0.0635, 0], ["Ti", "2a", 0, 0.4346, 0.4419], ["N", "2a", 0, 0.7293, 0.7275]], "relaxed_in": "r²SCAN", "starting_structure": "a calculated one from the Open Quantum Materials Database"}, "values": {"sites": {"Hf": {"Vzz_1e21_V_per_m2": 21.4, "asymmetry": 0.28, "isotope": "177Hf", "quadrupole_coupling_size_MHz": 1747, "highest_NQR_line_MHz": 371}, "Ti": {"Vzz_1e21_V_per_m2": 4.52, "asymmetry": 0.79, "isotope": "49Ti", "quadrupole_coupling_size_MHz": 27.0, "highest_NQR_line_MHz": 5.39}, "N": {"Vzz_1e21_V_per_m2": 0.35, "asymmetry": 0.01, "Vzz_axis": "at 54° to its shortest bond (to Ti)", "isotope": "14N", "quadrupole_coupling_size_MHz": 0.172, "highest_NQR_line_MHz": 0.129}}}, "ground_state": {"method": "r²SCAN", "program": "dft", "energy_above_hull_meV_per_atom": 50, "magnetic_order": "none"}, "notes_on_the_results": {"notes": ["Among the atoms of N, Vzz lies along 2 different directions.", "By Löwdin's projections, N's p orbital along the axis of Vzz holds 1.40 electrons, and the two across it 1.41 each on average. These counts move charge from anions to cations, so they compare only between sites with like neighbours, and to about 0.03 electron. In our tests an imbalance of under 0.2 electron followed the gradient poorly.", "At Hf and Ti, a coarser mesh of k-points may change the gradient by up to a quarter, or by 0.04 × 10²¹ V/m² where it is small.", "The remaining notes are on the crystal's structure and ground state.", "Another structure of this formula, one from OQMD in space group Cmmm, lies 30 meV per atom below the crystal."]}, "run_times": {"this_property": ["r²SCAN single point with electric field gradients (6 atoms, 4,598 k-points): 28 s on 16 vCPUs (AMD EPYC).", "r²SCAN single point with electric field gradients (6 atoms, 2,160 k-points): 54 s on 4 vCPUs (AMD EPYC).", "r²SCAN single point (6 atoms, 1,040 k-points): 33 s on 4 vCPUs (AMD EPYC).", "Together these used 13 vCPU-minutes."]}}